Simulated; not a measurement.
{"series": "Core levels after a step on bare α-Al₂O₃(0001): HfL₄ dissociates at its bond to L", "what_changes": "the ligand L", "about": "These values are gathered from the members' own records, and the series may have further members that aren't given here. A pair of members is compared in the methods that have both. The methods disagree on it if two put it in opposite orders, each by more than any stated margin, and it's otherwise too close to tell if one is within that margin. Signs are counted likewise. A percentage is null where the mean size is within the margin. Agreement between methods doesn't show that they're right.", "quantities": [{"quantity": "Hf 4f7/2 binding energy from the clean face's vacuum level, in eV", "methods_and_checks": ["Plane-wave PAW DFT in VASP 6.6.1, as the difference of total energies with and without a core hole, corrected on a surface for the hole's periodic images. Each functional takes the same structure, which r²SCAN+rVV10 in our DFT code relaxed, mostly from a learned potential's proposal. Each element's binding energies are tied to one measured line, so the functionals' agreement on their size shows little, and it's their changes between members that test them. The runs have a frozen core, and on our test molecules r²SCAN's 2p shifts of Al, Si, P and S were on average 6 to 7% larger than all-electron PySCF's, by up to 0.6 eV, and some metals' were off by as large a share or more. A small shift whose initial- and final-state parts nearly cancel can be off by a larger one. A member with unlike atoms of an element gives the sort that its note names. Unless the quantity names an element, that atom can be of another element from one member to the next, as the one that binds comes first. Outside metals each face has its own zero, its vacuum level, so a change of binding energy between faces includes that of their potentials, and spectra wouldn't show it as it stands. Members can differ in their site and coverage, and their own records have the known errors."], "members": [{"member": "Cl", "note": "4f7/2 of Hf in Cl3Hf, bonded to 3 Cl, and to 3 O of the surface; its own record has a doubt; its sort is unchecked against measurements", "r²SCAN": 22.41, "HSE06": 22.42, "PBEsol": 22.01}, {"member": "NEtMe", "note": "4f7/2 of Hf in C9H24HfN3, bonded to 3 N, and to 3 O of the surface; its own record has a doubt; its sort is unchecked against measurements. Its energy was slow to settle, probably as electrons drifted into a level that the hole pulls down, so every functional's value may include some or all of that transfer.", "r²SCAN": 21.65, "HSE06": 21.67, "PBEsol": 21.33}], "agreement": {"margin": 0.1, "all methods": {"on_each_member's_sign": {"agree": 2, "disagree": 0}, "on_each_pair's_order": {"agree": 1, "disagree": 0}}, "HSE06 against r²SCAN": {"on_each_member's_sign": {"agree": 2, "disagree": 0}, "on_each_pair's_order": {"agree": 1, "disagree": 0}, "mean_difference": 0.015, "mean_absolute_difference_as_percent_of_the_mean_size": 0.1, "mean_absolute_difference_in_changes_between_members_as_percent_of_their_mean_size": 1.3}, "PBEsol against r²SCAN": {"on_each_member's_sign": {"agree": 2, "disagree": 0}, "on_each_pair's_order": {"agree": 1, "disagree": 0}, "mean_difference": -0.36, "mean_absolute_difference_as_percent_of_the_mean_size": 1.6, "mean_absolute_difference_in_changes_between_members_as_percent_of_their_mean_size": 10.5}}}, {"quantity": "shift from the substrate's own line, of a surface atom that the species has changed, in eV", "methods_and_checks": ["Plane-wave PAW DFT in VASP 6.6.1, as the difference of total energies with and without a core hole, corrected on a surface for the hole's periodic images. Each functional takes the same structure, which r²SCAN+rVV10 in our DFT code relaxed, mostly from a learned potential's proposal. Each element's binding energies are tied to one measured line, so the functionals' agreement on their size shows little, and it's their changes between members that test them. The runs have a frozen core, and on our test molecules r²SCAN's 2p shifts of Al, Si, P and S were on average 6 to 7% larger than all-electron PySCF's, by up to 0.6 eV, and some metals' were off by as large a share or more. A small shift whose initial- and final-state parts nearly cancel can be off by a larger one. A member with unlike atoms of an element gives the sort that its note names. Unless the quantity names an element, that atom can be of another element from one member to the next, as the one that binds comes first. Outside metals each face has its own zero, its vacuum level, so a change of binding energy between faces includes that of their potentials, and spectra wouldn't show it as it stands. Members can differ in their site and coverage, and their own records have the known errors."], "members": [{"member": "Cl", "note": "1s of surface O bonded to 3 Al, and to Hf of the species; its own record has a doubt; its sort is unchecked against measurements", "r²SCAN": 0.79, "HSE06": 0.85, "PBEsol": 0.77}, {"member": "NEtMe", "note": "1s of surface O bonded to 3 Al, and to Hf of the species; its own record has a doubt; its sort is unchecked against measurements", "r²SCAN": 0.4, "HSE06": 0.44, "PBEsol": 0.38}], "agreement": {"margin": 0.1, "all methods": {"on_each_member's_sign": {"agree": 2, "disagree": 0}, "on_each_pair's_order": {"agree": 1, "disagree": 0}}, "HSE06 against r²SCAN": {"on_each_member's_sign": {"agree": 2, "disagree": 0}, "on_each_pair's_order": {"agree": 1, "disagree": 0}, "mean_difference": 0.05, "mean_absolute_difference_as_percent_of_the_mean_size": 8.4, "mean_absolute_difference_in_changes_between_members_as_percent_of_their_mean_size": 5.1}, "PBEsol against r²SCAN": {"on_each_member's_sign": {"agree": 2, "disagree": 0}, "on_each_pair's_order": {"agree": 1, "disagree": 0}, "mean_difference": -0.02, "mean_absolute_difference_as_percent_of_the_mean_size": 3.4, "mean_absolute_difference_in_changes_between_members_as_percent_of_their_mean_size": 0.0}}}]}